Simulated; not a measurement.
{"formula": "ErMn2", "space_group": "P6_3/mmc", "property": "optical response and colour of a metal", "method": {"name": "r²SCAN", "program": "our DFT code", "known_error": "In our tests on 21 metals, its reflectance near 633 nm missed the measured one by 4 percentage points in the median, but by 19 to 28 in copper, TiN and AuAl₂, and in an earlier test by 38 in VN."}, "notes": ["The spectrum is that of independent particles, without local fields or spin–orbit coupling. The free electrons' damping isn't calculated, but taken as 0.1 eV. The transitions between bands are smeared by 0.1 eV, and their lifetimes, which would smooth peaks and dips, are left out.", "A reflectance is a flat surface's at normal incidence, and the colour is that of its mirror reflection in daylight. They and ε are means over polarisations. The film is free-standing and has that mean ε, and the sunlight is AM1.5G. The sphere is far smaller than the wavelength, and a value for a range is a mean over photon energy.", "These are the figures of the magnetic order that is given, and can change much with that order. The plasma energy and colour can be far off if the moments are false. Its magnetic order, with its orbitals, has less symmetry than the structure, and so adds to any difference between polarisations. Domains, or warmth, would average that part out. The 4f electrons of Er are held in the core, so every transition from or to them is missing.", "The lowest plasmon is taken as the first energy at which ε₁ rises through zero with an ε₂ under 2, or under 5 if that zero is sharp. The strongest peak of energy loss can lie far higher. Over 8 eV ε₁ often grazes zero, so the plasmon can be many eV wide, and another zero could have counted. Its energy hasn't been tested against measurement.", "The remaining notes are on the crystal's structure and ground state.", "A real form can lie above another if it is made at high pressure or temperature. DFT can also misrank two forms, as r²SCAN puts rutile above anatase, and hcp Co above bcc.", "Er is calculated as trivalent, with its 4f electrons held in the core, so their moment and levels are left out. Its PAW file is pslibrary's, regenerated with an added f projector that was set by agreement with VASP.", "r²SCAN can give a metal moments that are too large, or that the real one lacks, and can choose the wrong order.", "r²SCAN's large moments on Mn made several metals' volumes over 5% too large in our tests."], "caution": "The crystal's structure or ground state is in some doubt; see the notes after the results.", "values": {"unscreened_plasma_energy_of_free_electrons_eV": 1.07, "polarisation_of_plasmon_and_onset": "across c", "lowest_plasmon_eV": 14.2, "interband_onset_eV": null, "reflectance_percent": {"450 nm": 47, "550 nm": 49, "633 nm": 53, "650 nm": 54}, "permittivity_at_633_nm": {"ε1": -1.6, "ε2": 17}, "interband_ε2": {"0.5 eV": 50, "0.75 eV": 40, "1 eV": 34, "1.25 eV": 31, "1.5 eV": 25, "2 eV": 17, "3 eV": 11, "5 eV": 6.1}, "plasmonic_quality_−ε1/ε2_at_633_nm": 0.09, "colour_CIELAB": {"L*": 76, "a*": 2, "b*": 3, "C*": 4}, "sunlight_absorbed_by_an_opaque_piece_percent": 46, "daylight_through_a_10_nm_film_percent": 30, "width_of_hyperbolic_range_eV": null, "absorption_of_a_small_sphere_in_water_um2_per_um3": {"400 to 700 nm": 19, "700 to 1350 nm": 5.3}, "mean_interband_ε2_from_800_to_2500_nm": 35}, "structure": {"cell": {"a": 5.479, "c": 8.979}, "sites": [["Er", "4f", "1/3", "2/3", 0.0622], ["Mn", "2a", 0, 0, 0], ["Mn", "6h", 0.8322, 0.6644, 0.25]], "relaxed_in": "r²SCAN", "starting_structure": "a measured one from the Crystallography Open Database"}, "ground_state": {"method": "r²SCAN", "program": "our DFT code", "energy_above_hull_meV_per_atom": 11, "magnetic_order_without_4f_moments": "antiferromagnetic"}, "notes_on_the_results": {"notes": ["The free electrons' plasma energy is 1.07 eV (1.1 across c and 1.0 along c). The plasmon is given for light polarised across c, where the crystal conducts best. With the transitions between bands, the lowest plasmon lies at 14.20 eV, where that polarisation's ε₁ rises through zero and ε₂, with the free electrons' part, is 0.64.", "For light polarised across c, the ε₂ of the transitions between bands is already over 1 at 0.3 eV, the lowest energy that is looked at, so no onset is given. A clear window, in which it stays under 1 just above the plasmon, is looked for only where the plasmon lies under 5 eV.", "The absorption of a small sphere of it in water has no strong, clear peak between 0.5 and 5 eV, but rises to 75 μm² per μm³ by 5 eV. The sphere's plasmon needs ε₁ near −3.5 and a small ε₂.", "From 6.81 eV to 7.62 eV, ε₁ is negative for one polarisation and positive for another, and that is the widest of several such stretches. But to count as hyperbolic it has to be larger in size than ε₂ in both, and no such range is 0.05 eV wide. Within that stretch it comes nearest at 7.04 eV, where ε is −0.36 + 4.3i across c and 0.43 + 3.8i along c.", "The order of its spins splits polarisations that the structure makes alike, so its contrast between polarisations and any hyperbolic range may owe something to that order, and aren't given as values.", "The remaining notes are on the crystal's structure and ground state.", "Its volume ends 12% larger than in the measured structure from which it began, which is beyond the usual error.", "The crystal lies 11 meV per atom above another structure of this formula, one from the Materials Project in space group Fd-3m.", "A non-collinear magnetic order, of which none was calculated, is likely to be lower.", "In its magnetic order, a distortion strains the crystal by up to 0.5% and shifts atoms by up to 0.10 Å, which is averaged out in the structure that is given."]}, "run_times": {"this_property": ["Our DFT code, r²SCAN single point with independent-particle optics (24 atoms, 300 k-points, 254 empty bands, spin-polarised): 2.8 h on 16 vCPUs (AMD EPYC)."]}}